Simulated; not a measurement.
{"formula": "Nb2Co3Si", "space_group": "P6_3/mmc", "property": "plasma frequency and Fermi velocity", "method": {"name": "r²SCAN", "program": "The DFT code and BoltzTraP2 26.3.1", "known_error": "In our tests on 28 metals, its plasma frequencies missed the measured ones by 13% in the median and were mostly too high, most of all in the magnets Fe and FeSn, at 1.7 and 2.6 times the measured."}, "notes": ["BoltzTraP2 interpolated the bands from 5628 irreducible k-points. The sums over the Fermi surface are at 300 K, without spin–orbit coupling, averaged over magnetic domains. The plasma frequency is Drude's, unscreened. All electrons are taken to have one mean free path λ, which isn't calculated. Correlations that make electrons heavier are left out.", "These are the figures of the magnetic order that is given, and can change much with that order.", "The remaining notes are on the crystal's structure and ground state.", "r²SCAN puts the magnetic metals Cr, Fe and Co too low in energy beside many of their compounds, so one that has been made can seem unstable, most of all where that element is among its competing phases."], "caution": "The crystal's structure or ground state is in some doubt; see the notes after the results.", "values": {"plasma_frequency_eV": 2.41, "rms_fermi_velocity_1e5_m_per_s": 1.69, "resistivity_times_mean_free_path_1e-16_ohm_m2": 15.8, "lowest_plasma_frequency_eV": 2.28, "highest_plasma_frequency_eV": 2.65, "resistivity_times_mean_free_path_along_best_axis_1e-16_ohm_m2": 13.0, "resistivity_times_mean_free_path_along_worst_axis_1e-16_ohm_m2": 17.8}, "structure": {"cell": {"a": 4.823, "c": 7.507}, "sites": [["Nb", "4f", "1/3", "2/3", 0.0602], ["Co", "6h", 0.8305, 0.661, 0.25], ["Si", "2a", 0, 0, 0]], "relaxed_in": "r²SCAN", "starting_structure": "a calculated one from the Materials Project"}, "ground_state": {"method": "r²SCAN", "program": "dft", "energy_above_hull_meV_per_atom": 32, "magnetic_order": "antiferromagnetic", "kind_of_order_is_decided_in_this_method": false}, "notes_on_the_results": {"notes": ["The plasma frequency is 2.28 eV in the ab plane and 2.65 along c, with a root mean square of 2.41.", "The resistivity times λ is 17.8 × 10⁻¹⁶ Ω m² in the ab plane and 13.0 along c, with a harmonic mean of 15.8.", "The remaining notes are on the crystal's structure and ground state.", "The magnetic order is undecided, since the lowest states are too close to rank with confidence. DFT often gives a metal weak moments that the real one lacks, so this one's may not be real."]}, "run_times": {"this_property": ["r²SCAN single point with band energies, 46 runs (24 atoms, 350 k-points, spin-polarised): from 46 s (bands at 54 k-points) to 2.0 min (bands at 260 k-points) on 16 vCPUs (AMD EPYC), summing to 59 min.", "BoltzTraP2, band interpolation and Boltzmann transport, 5 runs (24 atoms): from 7 s (36 bands, 54 irreducible k-points) to 44 s (40 bands, 2,106 irreducible k-points) on 4 vCPUs (AMD EPYC), summing to 84 s.", "BoltzTraP2, band interpolation and Boltzmann transport (24 atoms, 40 bands, 5,628 irreducible k-points): 2.0 min on 32 vCPUs (AMD EPYC).", "Together these used 17 vCPU-hours."]}}